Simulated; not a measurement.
{"formula": "Ni4Zn", "space_group": "I4/m", "property": "relaxed structure and formation energy", "method": {"name": "r²SCAN", "program": "dft", "known_error": "On magnetic metals in our tests, it missed measured formation enthalpies by 0.08 eV per atom and volumes by 2% on average. Its competing phases and elements may have used any of our builds. Put on one zero, their energies agreed within 0.13 meV per atom in nine of ten, but about one magnetic run in fifty ended in another state."}, "notes": ["A learned potential took the relaxation's first steps, and DFT finished it. No distortion of lower symmetry was looked for, except any that an order of spins or orbitals brings, so the crystal may be unstable against one.", "The hull is built from a list of measured and predicted phases of these elements, in the same method. Most of those were relaxed by a learned potential and then loosely by DFT, which in a few left the potential's cell as it was.", "In our tests the cohesive energies of 22 transition metals missed by 0.4 eV per atom on average, and a compound carries its elements' errors in proportion.", "The states at the Fermi level are averaged over about 0.1 eV.", "The formation energy is relative to ferromagnetic fcc Ni and hcp Zn.", "r²SCAN can give a metal moments that are too large, or that the real one lacks, and can choose the wrong order."], "values": {"formation_energy_eV_per_atom": -0.083, "energy_above_hull_meV_per_atom": 19, "cohesive_energy_eV_per_atom": 4.1, "band_gap_eV": 0.0, "states_at_fermi_level_per_eV_per_atom": 0.8, "unenhanced_sommerfeld_coefficient_mJ_per_K2_per_mol_of_atoms": 1.89, "density_g_per_cm3": 9.13, "volume_Å3_per_atom": 10.91, "magnetic_order": "ferromagnetic", "kind_of_order_is_decided_in_this_method": true, "net_moment_μB_per_formula_unit": 2.14, "dimensions_of_bonding": 3, "is_polar": false, "nearest_neighbours_Å": {"Ni–Ni": 2.45, "Ni–Zn": 2.48}, "neighbours": {"Ni": "9 Ni at 2.45 to 2.51 Å and 3 Zn (1 at 2.48 and 2 at 2.50 Å) [cuboctahedron]", "Zn": "12 Ni (4 at 2.48 and 8 at 2.50 Å) [cuboctahedron]"}, "shortest_distances_of_other_pairs_Å": {"Zn–Zn": 3.52}, "lowest_mixture_of_other_formulas": [{"formula": "Ni", "share_of_atoms": 0.6}, {"formula": "NiZn", "space_group": "P4/mmm", "share_of_atoms": 0.4, "formation_energy_eV_per_atom": -0.254, "structure_is_from": "the Materials Project"}], "energy_above_that_mixture_meV_per_atom": 19}, "structure": {"cell": {"a": 5.567, "c": 3.522}, "sites": [["Ni", "8h", 0.1964, 0.4008, 0], ["Zn", "2a", 0, 0, 0]], "relaxed_in": "r²SCAN", "before_relaxation": {"source": "a calculated one from the Alexandria database", "space_group": "I4/m", "cell": {"a": 5.634, "c": 3.563}, "sites": [["Ni", "8h", 0.1964, 0.4006, 0], ["Zn", "2a", 0, 0, 0]]}}, "notes_on_the_results": {"notes": ["Learned potentials relaxed some other structures of this formula and put them higher, and DFT didn't calculate them. The nearest is in space group R-3m, and is estimated to lie about 60 meV per atom higher.", "The relaxed crystal is itself among the listed phases, one from Alexandria."]}, "run_times": {"relaxation_and_ground_state": ["The learned potential PET-OMat, first guess at the structure, which DFT may not use (5 atoms): 8 s on 4 vCPUs (AMD EPYC).", "r²SCAN single point, 7 runs: from 5 s (5 atoms, 160 k-points, spin-polarised) to 24 s (5 atoms, 2,048 k-points, spin-polarised) on 4 vCPUs (AMD EPYC), summing to 97 s.", "r²SCAN single point, 6 runs (spin-polarised): from 7 s (10 atoms, 432 k-points, light settings) to 22 s (10 atoms, 960 k-points) on 16 vCPUs (AMD EPYC), summing to 70 s.", "r²SCAN relaxation, 2 runs (spin-polarised, 5 steps): 9 s (5 atoms, 768 k-points) and 18 s (10 atoms, 384 k-points) on 16 vCPUs (AMD EPYC).", "r²SCAN single point (5 atoms, 864 k-points, spin-polarised, light settings): 5.1 min on 4 vCPUs (AMD EPYC).", "r²SCAN single point with band energies (5 atoms, 2,048 k-points, bands at 537 k-points, spin-polarised): 16 s on 16 vCPUs (AMD EPYC).", "Together these used 58 vCPU-minutes."]}}